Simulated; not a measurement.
{"formula": "ErMnO3", "space_group": "Pnma", "property": "magnetic ordering temperature, exchange couplings and magnons", "method": {"name": "r²SCAN+U (U = 1.7 eV on Mn) fit to collinear orders' energies, with a classical Monte Carlo", "program": "Our DFT code and UppASD 6.0.2", "known_error": "On oxides and fluorides with a U it was mostly too low, and came within a quarter of the measured ordering temperature for 7 of 9 in our first test but only 1 of 11 in a second, where it gave 0.1 to 2 times the measured one, and it was far too high for a ferromagnetic iodide."}, "notes": ["The couplings are from the energies of collinear orders, with the relaxed crystal held. 20 runs were made, in cells of up to 40 atoms. The k-meshes have 48 to 90 points.", "The Curie–Weiss temperature is much rougher than an ordering temperature, and can have the wrong sign where couplings compete.", "A coupling's neighbours are the number of such pairs that an atom of its first site has, on average.", "With the same couplings, quantum spins S would have mean-field and Curie–Weiss temperatures (S + 1)/S times as large as these classical ones.", "With a U the couplings and magnons may still be too strong. Classical spins order too low, which can hide that in the temperature.", "The remaining notes are on the crystal's structure and ground state.", "A real form can lie above another if it is made at high pressure or temperature. DFT can also misrank two forms, as r²SCAN puts rutile above anatase, and hcp Co above bcc.", "Er is calculated as trivalent, with its 4f electrons held in the core, so their moment and levels are left out. Its PAW file is pslibrary's, regenerated with an added f projector that was set by agreement with VASP.", "In our tests on oxides, the gap in r²SCAN with a U missed measured ones by 0.5 eV on average, and was about as often too wide as too narrow.", "r²SCAN+U can choose the wrong magnetic order, or give one to a crystal that really has none."], "caution": "Some of these results are doubtful; see the notes after them.", "values": {"curie_temperature_without_4f_moments_K": 89, "mean_field_temperature_without_4f_moments_K": 141, "curie_weiss_temperature_without_4f_moments_K": 141, "model_keeps_the_order": true, "magnon_bandwidth_meV": 38, "spin_wave_stiffness_meV_Å2": 32, "exchange_stiffness_pJ_per_m": 0.91, "mean_spins_with_what_they_induce_μB": {"Mn": 4.0}, "chief_couplings": [{"pair": "Mn–Mn", "distance_Å": 3.67, "neighbours": 2, "J_meV": 2.2}, {"pair": "Mn–Mn", "distance_Å": 3.9, "neighbours": 4, "J_meV": 8.5}, {"pair": "Mn–Mn", "distance_Å": 5.36, "neighbours": 4, "J_meV": -0.46}]}, "structure": {"cell": {"a": 5.8, "b": 7.338, "c": 5.226}, "sites": [["Er", "4c", 0.0853, 0.25, 0.4809], ["Mn", "4a", 0, 0, 0], ["O", "4c", 0.4568, 0.25, 0.6209], ["O", "8d", 0.1719, 0.5568, 0.699]], "relaxed_in": "r²SCAN+U (U = 1.7 eV on Mn)", "starting_structure": "a calculated one from the Materials Project"}, "ground_state": {"method": "r²SCAN+U", "program": "our DFT code", "energy_above_hull_meV_per_atom": 21, "magnetic_order_without_4f_moments": "ferromagnetic"}, "notes_on_the_results": {"notes": ["They are fitted to E = −Σ J e·e over pairs of unit vectors, so a positive J favours parallel spins. There are 7 couplings, out to 6.4 Å, which take in those of longer bonds. Of the couplings, 4 are too small to tell from none, and taken as none. The fit misses the energies by 1.2 meV per spin, where those energies span 40 meV per spin. So large a misfit could hide weak couplings that matter, so the results are rough. The 4f spins of Er are left out, since those electrons are held in the core. So these results are for the other spins alone. In the real crystal the 4f spins couple to those, which can change the order, its temperature and its magnons, most where the other spins' own couplings are weak.", "All of one atom's couplings add up to: Mn +36.5 meV.", "In the model this order is stable against every small turn, so no spiral, canting or other order lies lower.", "The magnons are from linear spin-wave theory without anisotropy. Their stiffness is the geometric mean of three principal values that run from 8.5 to 68 meV Å².", "The remaining notes are on the crystal's structure and ground state.", "The crystal lies 21 meV per atom above another structure of this formula, a measured one (COD 2200261) in space group P6_3cm.", "The gap depends on the magnetic order: on the k-points of the final runs in r²SCAN+U, an order with opposed spins at +3.9 meV per Mn has a gap about 0.8 eV wider than the given order's."]}, "run_times": {"this_property": ["Our DFT code, r²SCAN+U single point, 19 runs (spin-polarised): from 13 s (20 atoms, 90 k-points) to 70 s (40 atoms, 54 k-points) on 16 vCPUs (AMD EPYC), summing to 12 min.", "Our DFT code, r²SCAN+U single point (20 atoms, 90 k-points, spin-polarised): 31 s on 4 vCPUs (AMD EPYC).", "UppASD, classical Heisenberg Monte Carlo temperature scan with the model's ground state and spin waves (4 spins and 20 couplings per cell, supercells of some thousands of spins): 37 s on 16 vCPUs (AMD EPYC).", "Together these used 3.3 vCPU-hours."]}}